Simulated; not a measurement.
{"formula": "Cr4Al13Ge4", "space_group": "F-43m", "property": "plasma frequency and Fermi velocity", "method": {"name": "r²SCAN", "program": "The DFT code and BoltzTraP2 26.3.1", "known_error": "In our tests on 28 metals, its plasma frequencies missed the measured ones by 13% in the median and were mostly too high, most of all in the magnets Fe and FeSn, at 1.7 and 2.6 times the measured."}, "notes": ["BoltzTraP2 interpolated the bands from 72 irreducible k-points. The sums over the Fermi surface are at 300 K, without spin–orbit coupling. The plasma frequency is Drude's, unscreened. All electrons are taken to have one mean free path λ, which isn't calculated. Correlations that make electrons heavier are left out.", "These are the figures of the magnetic order that is given, and can change much with that order.", "The remaining notes are on the crystal's structure and ground state.", "r²SCAN puts the magnetic metals Cr, Fe and Co too low in energy beside many of their compounds, so one that has been made can seem unstable, most of all where that element is among its competing phases.", "r²SCAN can give a metal moments that are too large, or that the real one lacks, and can choose the wrong order."], "values": {"plasma_frequency_eV": 1.59, "rms_fermi_velocity_1e5_m_per_s": 2.76, "resistivity_times_mean_free_path_1e-16_ohm_m2": 64.5, "spin_polarisation_of_current_percent": 43}, "structure": {"cell": {"a": 10.975}, "sites": [["Cr", "16e", 0.3433, 0.3433, 0.3433], ["Al", "4a", 0, 0, 0], ["Al", "24f", 0.3139, 0, 0], ["Al", "24g", 0.5606, 0.25, 0.25], ["Ge", "16e", 0.1255, 0.1255, 0.1255]], "relaxed_in": "r²SCAN", "starting_structure": "a guess, made by putting other elements into another crystal's structure, and relaxing or resizing it with learned potentials"}, "ground_state": {"method": "r²SCAN", "program": "dft", "energy_above_hull_meV_per_atom": 103, "magnetic_order": "ferromagnetic"}, "notes_on_the_results": {"notes": ["The mean plasma frequency is 1.34 eV for the majority spin and 0.85 eV for the minority spin, which add in squares. In these sums the two spins have 0.05 and 0.15 states per eV and atom, with root-mean-square velocities of 4.76 and 1.69 × 10⁵ m/s. With one relaxation time, the current's spin polarisation is 43%, in favour of the majority spin."]}, "run_times": {"this_property": ["r²SCAN single point with band energies, 5 runs (21 atoms, 8×8×8 k-mesh, spin-polarised): from 22 s (bands at 16 k-points) to 94 s (bands at 320 k-points) on 16 vCPUs (AMD EPYC), summing to 4.4 min.", "BoltzTraP2, band interpolation and Boltzmann transport, 3 runs (21 atoms): from 5 s (9 bands, 16 irreducible k-points) to 5 s (10 bands, 72 irreducible k-points) on 4 vCPUs (AMD EPYC), summing to 15 s.", "Together these used 72 vCPU-minutes."]}}